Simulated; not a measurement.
{"formula": "Y2IrPd", "space_group": "P4/mmm", "property": "orbital make-up of the electronic states", "method": {"name": "r²SCAN, with Löwdin's projections of the states", "program": "our DFT code", "known_error": "In our tests on 61 crystals, our DFT code and VASP agreed within 0.05 eV on a centre and 1 point on a share nine times in ten, but another choice of orbitals often changes a share by 10 to 60% of itself, and typically moves a centre by 0.1 eV, or by 0.3 for an early metal's d and 0.7 for a metal's p."}, "notes": ["Our DFT code projects the states on free atoms' orbitals, made orthogonal by Löwdin's method, and our own script averages over energy, so counts and shares are approximate.", "A shell's centre is the mean energy of the middle 80% of its filled states, over all its element's atoms, and its marks are the means around their 10% and 90% points. Its count includes its share of the bonds, so a formally empty shell has one too.", "Energies are from the Fermi level, and states are counted down to −12 eV, or −17 for Y 4d. A shell may have gaps between its marks, so its centre is a mean and needn't be a level. Weight in a distant band can pull a mark far out, and the centre too.", "Densities of states are of both spins, and are converged to about 5%, except beside narrow peaks and in dips. Those at the Fermi level are averaged over about 0.1 eV, so beside a steep edge they take in its tail.", "The rest of the states lies in shells that aren't named, such as most elements' outer s, or in no orbital, as between the atoms. Most metals' empty p shells aren't projected on, so their neighbours' counts and shares take in part of that weight.", "The d shell of Y is wide enough to take in part of the neighbours' states, so its weight in the filled states and at the Fermi level can be too high.", "These states are calculated without spin–orbit coupling, which would split Ir 5d."], "structure": {"cell": {"a": 4.902, "c": 3.423}, "sites": [["Y", "2e", 0, 0.5, 0.5], ["Ir", "1a", 0, 0, 0], ["Pd", "1c", 0.5, 0.5, 0]], "relaxed_in": "r²SCAN", "starting_structure": "a calculated one from the Open Quantum Materials Database"}, "values": {"filled_shells": {"Y 4d": {"electrons_per_atom": 2.0, "centre_eV": -2.75, "lower_mark_eV": -4.4, "upper_mark_eV": -0.6}, "Ir 5d": {"electrons_per_atom": 8.1, "centre_eV": -2.55, "lower_mark_eV": -3.8, "upper_mark_eV": -1.5}, "Pd 4d": {"electrons_per_atom": 9.3, "centre_eV": -3.5, "lower_mark_eV": -4.2, "upper_mark_eV": -2.3}}, "states_at_the_fermi_level_per_eV_per_atom": 0.43, "mean_states_per_eV_per_atom_in_ranges_from_the_fermi_level": {"−1.5 to 0 eV": 0.41, "−0.3 to 0 eV": 0.4, "0 to 0.3 eV": 0.51, "0 to 1.5 eV": 0.67}, "shares_at_the_fermi_level_percent": {"Y 4d": 51, "Ir 5d": 14, "Pd 4d": 10, "the rest": 24}, "states_at_the_fermi_level_per_eV_per_atom_of_its_element": {"Y 4d": 0.44, "Ir 5d": 0.24, "Pd 4d": 0.18}}, "ground_state": {"method": "r²SCAN", "program": "our DFT code", "energy_above_hull_meV_per_atom": 21, "magnetic_order": "none"}, "notes_on_the_results": {"notes": ["Within 1.5 eV of the Fermi level the density of states, per eV and atom and averaged over about 0.1 eV, is highest (0.85) at +1.40 eV. Within 1.5 eV of the Fermi level it is lowest (0.36) at −0.60 eV.", "The remaining notes are on the crystal's structure and ground state.", "The crystal lies 21 meV per atom above another structure of this formula, one from the Materials Project in space group Fm-3m."]}, "run_times": {"this_property": ["Our DFT code, r²SCAN single point with density of states (4 atoms, 490 k-points, 3,724-point k-mesh for the density of states): 40 s on 4 vCPUs (Intel Xeon)."]}}